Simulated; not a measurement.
{"property": "adsorption energy", "adsorbate": "pyrrole", "adsorbate_name": "pyrrole", "adsorbate_formula": "C4H5N", "surface": "bare Rh(111)", "series": ["Adsorption of aromatic rings on bare Rh(111), changing the ring", "Adsorption of pyrrole on the close-packed faces of bare metals, changing the metal"], "definition": "The energy of the slab with one adsorbate, less those of the relaxed clean slab and the free adsorbate, so that a negative one means binding. It has no zero-point, thermal or spin–orbit term.", "method": "Plane-wave PAW DFT, with a dipole correction and Gaussian smearing of 0.2 eV, extrapolated to none. r²SCAN+rVV10 relaxed the slabs at a cutoff of 570 eV with a shifted 2×2 mesh, and their energies are single points with a Γ-centred 3×3 mesh. rev-vdW-DF2 and vdW-DF2 each relaxed the lowest structure and its references again, with no search of its own (so a looser form may be lower in it) and with the slab scaled to its own lattice, at 510 eV (570 for vdW-DF2). The free adsorbate is in a box, at Γ with 0.01 eV of smearing, relaxed from a conformer that the learned potential OrbMol chose. The DFT code's cutoffs are the middle of a smooth edge, and its single points have its search for lower electronic states. The slab's runs have no spin, though r²SCAN+rVV10 would lower the clean one's free energy at this smearing by 0.10 eV by making it magnetic, which is probably an artefact.", "slab": "The slab was cut from the bulk crystal, with 4 atomic layers. The lowest 2 are held at the bulk's places. Its cell has 64 Rh, and one adsorbate on one side, which is 1.01 per nm².", "search": "The learned potential PET-MAD with D3 and another learned potential proposed poses from 240 starts and 62 further moves. DFT took a few steps in 6 trials, and went on to relax 3. The search was for the whole molecule, and didn't look for its reactions, whose products may lie much lower. Starts were put in contact, so a barrier may lie between the gas and a structure here.", "known_errors": "Against 16 measured energies of NH₃ and small organic molecules on Cu, Ag, Au and Pt, r²SCAN+rVV10 failed our check. It missed them by 0.22 eV on average (31% of their mean), always binding too strongly, and changes between like cases by 0.22 eV (42%). The other methods' errors in the energies were 11% in rev-vdW-DF2, 34% in vdW-DF2 and 55% in RPBE (4 cases). Against the RPA on its own structures, on Cu, Ru, Mo and TiN, r²SCAN+rVV10 bound molecules more strongly by 0.42 eV on average (44%, in 38 cases), and atoms and radicals by 0.45 eV (12%, in 17). rev-vdW-DF2 did so by 21% and 13%. In 70 random cases, two searches that were at least as thorough as this one differed by over 0.05 eV in five (by up to 1.2 eV, or about 50%), and in a sixth only one of them found a minimum with the molecule whole. So a lower structure is missed in a few per cent or more. In 25 cases, 1.3 to 2 times the area moved the energy by 0.02 eV on average (1%), and 0.19 at most. On ten metallic faces two more held layers moved CO's and O's energies by 0.06 eV on average (2%), and by 0.13 at most.", "adsorption_energy_eV": {"r²SCAN+rVV10": -2.38, "rev-vdW-DF2": -2.05, "vdW-DF2": -0.73}, "agreement": "The 3 functionals agree on the sign. They span 1.65 eV, or 69% of r²SCAN+rVV10's value.", "log10_of_the_desorption_rate_per_s": {"about": "Only an estimate, which takes the binding energy for the barrier. Its prefactor of 1e16 per second is assumed, and could be off by two or three powers of ten. Each 0.1 eV of error in the energy is about another, and r²SCAN+rVV10 mostly binds too strongly, so the true rate is probably higher, and may lie outside the range. A reaction may come first.", "150 °C": {"r²SCAN+rVV10": -12, "range_over_the_functionals": [-12, 7]}, "300 °C": {"r²SCAN+rVV10": -5, "range_over_the_functionals": [-5, 10]}}, "in_r²SCAN+rVV10": {"geometry": {"about": "A bond here is a distance within 0.4 Å of the sum of two covalent radii, or 0.3 Å with H.", "binding": "4 of its C are each bonded to 1 Rh of the surface; its N is bonded to 1 Rh of the surface.", "bonds_to_the_surface": {"adsorbate C (which had bonds to 1 C, 1 H and 1 N) to surface Rh": {"ang": [2.1, 2.11], "bond_index_ICOBI": [0.46, 0.46]}, "adsorbate C (which had bonds to 2 C and 1 H) to surface Rh": {"ang": [2.16, 2.16], "bond_index_ICOBI": [0.4, 0.4]}, "adsorbate N (which had bonds to 2 C and 1 H) to surface Rh": {"ang": [2.12], "bond_index_ICOBI": [0.33]}}, "height_of_its_lowest_N_over_the_outermost_Rh_ang": 2.05, "its_most_changed_bonds_free_and_adsorbed_ang": {"C–N": [[1.369, 1.455], [1.369, 1.454]], "C–C": [[1.374, 1.43], [1.375, 1.43], [1.418, 1.467]], "N–H": [[1.003, 1.015]]}, "largest_move_in_the_slab_but_for_H_ang": {"Rh": 0.19}, "shortest_distance_to_its_periodic_images_ang": 6.59}, "parts_of_the_energy_eV": {"straining_the_slab": 0.33, "straining_the_adsorbate": 1.35, "joining_the_two_in_those_shapes": -4.06}, "rVV10's_term_within_the_whole_eV": -0.61, "bader_charges_e": {"net_on_the_adsorbate's_atoms": -0.05, "at_its_closest_bonds_before_and_after": {"adsorbate C (which had bonds to 1 C, 1 H and 1 N)": [0.39, 0.22], "adsorbate C (which had bonds to 2 C and 1 H)": [-0.02, -0.08], "adsorbate N (which had bonds to 2 C and 1 H)": [-1.3, -1.07], "surface Rh": [-0.06, 0.07]}}, "dipole_of_the_free_adsorbate_debye": 1.89, "work_function_clean_and_covered_eV": [5.23, 3.88], "d_band_centre_of_the_clean_site_from_the_fermi_level_eV": {"Rh": -1.91}, "other_relaxed_structures": [{"binding": "Its N is bonded to 1 Rh of the surface; 4 of its C are each bonded to 1 Rh of the surface.", "closest_bonds": ["adsorbate N (which had bonds to 2 C and 1 H) to surface Rh, 2.05 Å", "adsorbate C (which had bonds to 1 C, 1 H and 1 N) to surface Rh, 2.12 Å"], "energy_from_the_same_zero_eV": -2.27}, {"binding": "4 of its C are each bonded to 1 Rh of the surface.", "closest_bonds": ["adsorbate C (which had bonds to 2 C and 1 H) to surface Rh, 2.12 Å", "adsorbate C (which had bonds to 1 C, 1 H and 1 N) to surface Rh, 2.13 Å"], "energy_from_the_same_zero_eV": -2.05}], "structure": {"about": "In Å, from the slab's nearest atom, with z along the outward normal.", "cell_ang": [[10.714, 0.0, 0.0], [-5.357, 9.279, 0.0], [0.0, 0.0, 27.0]], "adsorbate": ["C 2.11 -0.52 2.00", "C 0.64 -0.52 2.00", "C 0.20 0.84 1.92", "N 1.37 1.70 1.88", "C 2.54 0.84 1.92", "H 2.70 -1.32 2.42", "H 0.06 -1.33 2.42", "H -0.69 1.26 2.37", "H 1.37 2.49 2.52", "H 3.43 1.27 2.36"], "nearest_atoms_of_the_slab": ["Rh 0.00 0.00 0.00", "Rh 2.75 0.00 0.00", "Rh 1.38 2.35 -0.14", "Rh 4.09 2.34 -0.21", "Rh -1.34 2.34 -0.20", "Rh 1.38 -2.35 -0.21", "Rh -1.32 -2.33 -0.20", "Rh 4.08 -2.33 -0.19", "Rh -2.67 -0.01 -0.19", "Rh 5.42 -0.01 -0.19", "Rh 0.03 4.65 -0.19", "Rh 2.72 4.65 -0.19"]}}, "as_the_other_functionals_relaxed_it": {"rev-vdW-DF2": {"lattice_longer_by_percent": 0.6, "bond_from_its_C_to_Rh_ang": 2.12}, "vdW-DF2": {"lattice_longer_by_percent": 4.3, "bond_from_its_C_to_Rh_ang": 2.21}}, "orbital_levels_from_the_vacuum_eV": {"about": "An empty level within 1.2 eV of the vacuum is left out.", "r²SCAN+rVV10": {"free_adsorbate": {"highest_filled": -5.29}}}, "runs_below": "They are those on the slab with its adsorbate, and any that ran out of memory. The references' had like inputs, and are left out with their warnings. The first steps were stopped after six on purpose, which the DFT code can call a failure.", "run_times": ["relaxations with a learned potential, and not DFT (74 atoms): 19 s on one shared H100.", "search for poses with the learned potential PET-MAD-S 1.6.0 and D3 (74 atoms): 1,245 s on 16 vCPUs (Intel Xeon).", "r²SCAN+rVV10 first steps from several poses in the DFT code, 2 runs (74 atoms): 758 to 2,138 s each on 8 vCPUs (Intel Xeon).", "r²SCAN+rVV10 relaxation (74 atoms): 245 s on 8 vCPUs (AMD EPYC).", "r²SCAN+rVV10 single point, 3 runs (74 atoms): 316 to 1,310 s each on 8 vCPUs (AMD EPYC, Intel Xeon).", "rev-vdW-DF2 relaxation (74 atoms): 145 s on 8 vCPUs (AMD EPYC).", "rev-vdW-DF2 single point (74 atoms): 104 s on 8 vCPUs (AMD EPYC).", "vdW-DF2 relaxation (74 atoms): 223 s on 8 vCPUs (AMD EPYC).", "vdW-DF2 single point (74 atoms): 158 s on 8 vCPUs (Intel Xeon)."]}